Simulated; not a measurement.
{"formula": "SbO2", "space_group": "C2/c", "property": "band gap under pressure", "method": {"name": "r²SCAN, from cells of slightly less and more volume with the shape and atoms relaxed, at 0 K", "program": "dft", "known_error": "In our tests of r²SCAN on nine mostly stiff crystals without moments, the gap's dE/d ln V was on average 1.0 eV from the measured one and its dE/dP 7 meV per GPa, though a soft crystal's error per GPa can be many times that."}, "notes": ["The slopes leave out spin–orbit coupling, which can change them.", "The remaining notes are on the crystal's structure and ground state.", "The gap in r²SCAN is typically 20 to 30% too narrow, by our tests."], "caution": "Some of these results are doubtful; see the notes after them.", "structure": {"cell": {"a": 12.127, "b": 4.864, "c": 5.406, "beta": 104.21}, "sites": [["Sb", "4c", 0.25, 0.25, 0], ["Sb", "4e", 0, 0.2124, 0.25], ["O", "8f", 0.0938, 0.0876, 0.9657], ["O", "8f", 0.1924, 0.5517, 0.1761]], "relaxed_in": "r²SCAN", "starting_structure": "a calculated one from the Alexandria database"}, "values": {"gap_slope_with_pressure_meV_per_GPa": null, "gap_slope_with_log_volume_eV": null, "least_direct_gap_slope_with_log_volume_eV": -5.65, "hydrostatic_bulk_modulus_GPa": 95.4}, "measured": ["Measured: bulk modulus 105 GPa (powder, 296 K, synchrotron XRD in a diamond anvil cell)."], "ground_state": {"method": "r²SCAN", "program": "dft", "energy_above_hull_meV_per_atom": 0, "band_gap_eV": 2.82, "band_gap_with_spin_orbit_eV": 2.81, "magnetic_order": "none"}, "notes_on_the_results": {"notes": ["With 2% less and more volume (steps of 0.02 in ln V), and the shape and atoms relaxed, the pressure changes by +1.99 and −1.82 GPa, which is a bulk modulus of 95.4 GPa. Each 1% of volume changes a by 0.25%, b by 0.26% and c by 0.37%, and the angles too.", "The r²SCAN gap changes by +102 meV when squeezed and by −116 meV when stretched. Those make no single slope, as the bottom of the conduction bands moves to another k-point when squeezed. The squeezed side alone gives a dE/d ln V of −5.09 eV and the stretched side −5.79, and neither counts as a result.", "The least direct gap changes by +108 meV when squeezed and by −118 meV when stretched, so its dE/d ln V is −5.65 eV and its dE/dP is 59.2 meV per GPa.", "The remaining notes are on the crystal's structure and ground state.", "The crystal's relaxation moved far from the starting structure."]}, "run_times": {"this_property": ["r²SCAN relaxation in a fixed cell, 7 runs (12 atoms, 240 k-points): from 12 s (2 steps) to 25 s (4 steps) on 16 vCPUs (Intel Xeon), summing to 2.1 min.", "r²SCAN single point with band energies, 3 runs (12 atoms, 60 k-points): from 17 s (bands at 67 k-points) to 23 s (bands at 68 k-points) on 4 vCPUs (Intel Xeon), summing to 57 s.", "Together these used 37 vCPU-minutes."]}}